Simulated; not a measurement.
{"material": "amorphous Sb₅₈Se₂₉Te₁₃", "family": "selector and phase-change alloys", "design": {"base": "Sb", "second": "Se", "second_percent": 29, "third": "Te", "third_percent": 13, "fourth": null, "fourth_percent": 0}, "nominal_atomic_percent": {"Sb": 58.0, "Se": 29.0, "Te": 13.0}, "method": "One cell of this glass, which learned potentials quenched from the melt and DFT then relaxed. One cell's values scatter about the glass's. The melts were cooled under a load, which was chosen to bring six trial glasses near their measured densities. So fast a quench leaves more disorder than a real glass has, and the composition may really crystallise or unmix. VASP then calculated the cells in r²SCAN+rVV10 at one k-point, without spin. A cell counts as relaxed if no force is over 0.15 eV/Å. A learned potential proposes how the ions follow a strain or a field, and directions in which it slides are pinned. That can leave one cell's modulus a fifth too high. The moduli are Voigt's averages, an upper bound. Neighbours are counted within 0.4 Å of the sum of their covalent radii but not across four-membered rings, and their means are over the atoms. The mean bond length averages each kind of bond's median. The formation energy is from the elements' crystals and molecules, whose runs had their own cutoff and k-meshes, with no correction. The electrons' responses are plain r²SCAN's. The spectrum is of independent electrons on a finer mesh, with the empty bands raised by HSE06's shift. Tauc's line is fitted where α is 100,000 to 400,000 per cm. The index is at 1550 nm, from that spectrum alone. The index leaves out the defects' absorption, below the Tauc gap or under 0.25 eV in r²SCAN. A nearly gapless cell's index can be a fifth from the others'.", "check_against_measurements": {"summary": "Against measurements on chalcogenide films and glasses, this method's mean error, and its root-mean-square error in a change, were: density 3% low and 4% (32 cases, and 1 with no value); Young's modulus 14% low and 20% (32 cases); index 7% high and 11% (18 cases); dielectric constant κ 4% high and 24% (8 cases, and 2 with no value); Tauc gap 22% low and 29% (27 cases). Over amorphous materials of all sorts, they were 1% high and 2% for 50 bond lengths, and 1% high and 13% for 53 coordination numbers. Between like materials the Tauc gap did no better than predicting no change. There were too few cases to judge dielectric constant κ. No formation energy or thermal conductivity was compared.", "properties": {"density": {"bar": "met", "least_change_taken_as_resolved": "10%"}, "Young's modulus": {"bar": "missed, with an error in a change of 20%, against a bar of 13% and 44% for predicting no change", "least_change_taken_as_resolved": "22%"}, "refractive index": {"bar": "missed, with an error in a change of 11%, against a bar of 3.5% and 22% for predicting no change", "least_change_taken_as_resolved": "13%"}, "mean bond length": {"bar": "missed, with an error in a change of 2.7% among films, against a bar of 2% and 22% for predicting no change", "least_change_taken_as_resolved": "4%"}, "mean coordination number": {"bar": "missed, with an error in a change of 13% (15% among films), against a bar of 10% and 69% for predicting no change", "least_change_taken_as_resolved": "17%"}}, "failed": {"Tauc gap, between like materials": "an error in a change of 29%, against a bar of 9% and 24% for predicting no change"}}, "atoms_in_the_cell": {"Sb": 58, "Se": 29, "Te": 13}, "density_g_per_cm3": 5.781, "youngs_modulus_gpa": 23.701, "mean_coordination": 2.88, "mean_bond_length_angstrom": 2.8, "formation_energy_ev_per_atom": -0.03, "refractive_index": 4.954, "tauc_gap_ev": 0.451, "bulk_modulus_gpa": 22.212, "shear_modulus_gpa": 8.963, "hse06_gap_between_levels_at_gamma_ev": 0.427, "failures": ["It gave no response to a field. Its gap in r²SCAN is under 0.25 eV, which is too narrow for a finite field."], "structure_from_the_learned_potential": {"cubic_cell_side_angstrom": 14.509, "positions_angstrom": {"Sb": [[13.175, 5.316, 1.691], [11.787, 13.145, 9.693], [1.383, 9.153, 2.521], [2.738, 0.296, 12.235], [7.943, 8.466, 13.134], [10.314, 12.562, 5.789], [3.839, 0.028, 5.391], [14.23, 4.113, 9.027], [4.85, 1.74, 10.868], [13.525, 11.486, 4.031], [12.424, 7.207, 3.753], [12.165, 8.562, 11.609], [14.351, 1.313, 12.088], [13.318, 4.997, 5.434], [8.837, 12.777, 8.355], [11.071, 11.017, 0.973], [3.163, 0.346, 0.52], [0.477, 5.792, 12.62], [1.743, 3.151, 3.677], [9.736, 6.486, 4.39], [7.835, 4.927, 6.248], [13.738, 0.195, 6.488], [6.592, 10.018, 0.655], [2.965, 0.958, 7.989], [0.466, 9.424, 8.787], [8.224, 8.347, 2.628], [5.819, 12.18, 12.91], [8.412, 1.086, 3.357], [11.375, 2.317, 0.111], [11.582, 6.974, 8.182], [4.051, 9.772, 4.2], [4.911, 10.491, 8.047], [2.237, 11.945, 1.85], [3.323, 3.154, 1.161], [5.999, 5.841, 9.968], [6.564, 8.793, 5.118], [10.611, 5.05, 0.352], [3.226, 11.982, 11.751], [3.131, 5.864, 10.261], [6.848, 5.914, 1.819], [0.155, 6.716, 7.612], [9.49, 1.169, 7.428], [5.47, 3.341, 13.294], [13.675, 1.178, 1.494], [8.713, 11.072, 12.014], [5.919, 14.054, 0.612], [7.79, 7.373, 7.9], [3.66, 8.085, 13.408], [6.586, 13.032, 6.443], [6.796, 14.075, 10.846], [11.062, 0.939, 4.691], [11.443, 2.154, 11.766], [4.35, 2.873, 4.851], [6.242, 3.486, 8.359], [5.724, 6.044, 4.572], [2.622, 6.959, 6.095], [9.692, 0.163, 0.888], [1.126, 13.221, 8.104]], "Se": [[4.71, 11.872, 2.783], [12.141, 9.574, 9.192], [3.24, 8.936, 9.237], [4.69, 7.942, 1.275], [12.087, 1.042, 8.602], [3.8, 5.198, 7.551], [1.858, 3.541, 10.431], [1.722, 5.815, 3.861], [10.003, 8.313, 6.516], [3.643, 5.35, 12.994], [13.967, 14.015, 13.925], [8.299, 10.358, 9.495], [13.924, 10.639, 1.461], [6.814, 1.073, 6.486], [11.334, 4.499, 7.042], [0.348, 9.396, 4.919], [10.569, 14.211, 11.795], [5.556, 8.742, 11.782], [12.394, 3.045, 3.623], [14.41, 13.273, 10.439], [12.753, 12.078, 6.829], [8.598, 11.88, 0.589], [5.558, 2.632, 2.563], [12.019, 13.878, 2.644], [4.727, 12.941, 9.248], [9.153, 4.467, 2.454], [3.17, 11.155, 6.242], [14.107, 7.241, 0.082], [2.474, 10.714, 14.031]], "Te": [[1.001, 2.703, 6.727], [11.664, 11.208, 12.453], [12.513, 5.271, 11.354], [7.67, 1.118, 13.477], [1.266, 14.159, 4.159], [0.491, 8.946, 11.557], [7.875, 12.824, 3.889], [0.506, 3.312, 14.136], [9.494, 6.621, 10.058], [10.877, 10.359, 3.957], [8.651, 2.687, 9.647], [7.502, 4.908, 12.192], [10.475, 8.31, 0.511]]}}, "structure_relaxed_by_dft": {"cubic_cell_side_angstrom": 14.679, "positions_angstrom": {"Sb": [[13.357, 5.436, 1.667], [11.765, 13.3, 9.843], [1.4, 9.33, 2.43], [2.753, 0.402, 12.502], [8.11, 8.602, 13.241], [10.543, 12.687, 5.772], [3.695, 14.615, 5.611], [14.403, 4.13, 9.063], [4.858, 1.764, 10.993], [13.68, 11.565, 4.047], [12.496, 7.27, 3.726], [12.276, 8.7, 11.736], [14.46, 1.379, 12.168], [13.536, 5.106, 5.414], [8.914, 12.706, 8.255], [11.208, 11.17, 0.978], [3.336, 0.52, 0.609], [0.516, 5.749, 12.773], [1.774, 3.218, 3.67], [9.79, 6.431, 4.252], [7.897, 4.882, 6.235], [13.929, 0.019, 6.65], [6.776, 10.165, 0.606], [2.852, 0.934, 8.237], [0.454, 9.509, 8.918], [8.258, 8.517, 2.639], [5.864, 12.435, 12.938], [8.704, 1.295, 3.431], [11.558, 2.39, 0.032], [11.732, 7.024, 8.239], [4.101, 9.814, 4.303], [4.912, 10.493, 8.304], [2.331, 12.084, 1.898], [3.623, 3.344, 1.296], [6.192, 6.021, 10.207], [6.727, 8.97, 5.145], [10.839, 5.169, 0.241], [3.143, 12.216, 12.03], [3.255, 6.047, 10.284], [6.777, 6.126, 1.804], [0.203, 6.732, 7.639], [9.426, 1.134, 7.551], [5.587, 3.334, 13.441], [13.866, 1.273, 1.455], [8.87, 11.279, 12.215], [6.009, 14.166, 0.607], [7.934, 7.371, 7.777], [3.763, 8.003, 13.611], [6.58, 13.083, 6.373], [6.636, 14.158, 10.698], [11.348, 1.023, 4.663], [11.505, 2.116, 11.866], [4.24, 2.769, 5.089], [6.293, 3.679, 8.509], [5.862, 6.19, 4.624], [2.647, 7.028, 6.103], [9.852, 0.302, 0.945], [1.07, 13.294, 8.429]], "Se": [[4.738, 11.971, 2.995], [12.318, 9.619, 9.269], [3.185, 9.256, 9.727], [4.699, 7.99, 1.354], [12.051, 0.935, 8.642], [3.874, 5.383, 7.676], [1.904, 3.764, 10.496], [1.932, 5.849, 3.835], [10.139, 8.315, 6.54], [3.726, 5.354, 13.065], [14.063, 14.267, 14.047], [8.608, 10.472, 9.603], [14.084, 10.836, 1.446], [6.667, 0.893, 6.975], [11.66, 4.489, 7.076], [0.338, 9.491, 4.857], [10.334, 14.406, 11.728], [5.647, 8.803, 12.044], [12.509, 3.042, 3.511], [14.398, 13.455, 10.656], [12.899, 12.132, 6.857], [8.706, 12.005, 0.533], [5.661, 2.706, 2.89], [12.282, 14.107, 2.719], [4.608, 13.042, 9.32], [9.281, 4.615, 2.297], [3.192, 11.035, 6.454], [14.353, 7.27, 0.087], [2.615, 10.849, 14.253]], "Te": [[0.996, 2.649, 6.827], [11.826, 11.349, 12.595], [12.699, 5.135, 11.599], [7.787, 1.173, 13.809], [1.198, 14.154, 4.355], [0.435, 9.057, 11.698], [7.933, 13.234, 3.866], [0.682, 3.306, 14.29], [9.575, 6.721, 10.044], [10.907, 10.451, 3.977], [8.817, 2.853, 9.623], [7.637, 4.932, 12.407], [10.666, 8.472, 0.454]]}}, "run_times": ["melt and quench on a learned NEP in LAMMPS, and an anneal on PET-MAD-S 1.6, 6 runs (100 atoms): 658 to 1,168 s each on 4 vCPUs (AMD EPYC, Intel Xeon).", "r²SCAN+rVV10 relaxation in VASP, 6 runs (100 atoms): 590 to 2,061 s each on 16 vCPUs (AMD EPYC, Intel Xeon).", "r²SCAN response to a field in VASP, with no result: 78 s on 16 vCPUs (Intel Xeon).", "r²SCAN+rVV10 elastic constants in VASP, 6 runs (100 atoms): 988 to 1,700 s each on 16 vCPUs (AMD EPYC, Intel Xeon).", "HSE06 levels in VASP, 4 runs (100 atoms): 143 to 325 s each on 16 vCPUs (AMD EPYC, Intel Xeon).", "r²SCAN optical spectrum in VASP, 4 runs (100 atoms): 562 to 771 s each on 16 vCPUs (AMD EPYC, Intel Xeon).", "r²SCAN response to a field in VASP, 3 runs (100 atoms): 2,690 to 4,332 s each on 16 vCPUs (AMD EPYC, Intel Xeon).", "r²SCAN+rVV10 force constants in VASP, 3 runs (100 atoms): 600 to 762 s each on 16 vCPUs (AMD EPYC, Intel Xeon)."]}